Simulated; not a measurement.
{"formula": "K2GeSe3", "space_group": "C2/m", "property": "refractive index and optical absorption", "method": {"name": "r²SCAN+rVV10 by independent particles, moved to HSE06's gap, without excitons, local fields, phonons or spin–orbit coupling", "program": "dft", "known_error": "In our tests on 54 crystals with direct gaps over 1.2 eV, it missed the refractive index measured below the gap by 3% on average, while Abbe numbers were about a quarter too high, and absorption near the edge was often only half the measured."}, "notes": ["The onsets share the error of HSE06's gap. In our tests on 150 semiconductors to which it gave 1 to 4 eV, HSE06 missed the measured gap by 0.3 eV on average, and was up to about 1 eV too narrow in ionic ones.", "Coordinates of k are in the reciprocal axes of the conventional cell.", "The remaining notes are on the crystal's structure and ground state.", "The gap in r²SCAN+rVV10 is typically 20 to 30% too narrow, by our tests."], "caution": "The crystal's structure or ground state is in some doubt; see the notes after the results.", "values": {"refractive_index_at_long_wavelengths": 2.12, "electronic_permittivity": 4.5, "refractive_index_at_589_nm": 2.25, "refractive_index_at_589_nm_by_polarisation": {"along b": 2.19, "at 50° from a": 2.26, "at 16° from c": 2.29}, "birefringence_at_long_wavelengths": 0.107, "birefringence_at_589_nm": 0.105, "abbe_number": null, "onset_of_direct_absorption_at_1_per_μm_eV": 2.7, "onset_above_band_gap_eV": 0.45, "onset_of_direct_absorption_at_10_per_μm_eV": 3.38, "direct_absorption_at_589_nm_per_μm": 0, "efficiency_of_an_ideal_solar_cell_0.5_μm_thick_by_direct_absorption_percent": 7.9}, "structure": {"cell": {"a": 13.524, "b": 6.93, "c": 9.638, "beta": 124.47}, "sites": [["K", "4i", 0.0885, 0, 0.3743], ["K", "4i", 0.3165, 0, 0.183], ["Ge", "4i", 0.3757, 0, 0.8098], ["Se", "4g", 0, 0.2422, 0], ["Se", "4i", 0.1928, 0, 0.7748], ["Se", "4i", 0.3837, 0, 0.5778]], "relaxed_in": "r²SCAN+rVV10", "starting_structure": "a guess, made by putting other elements into another crystal's structure, and relaxing or resizing it with learned potentials"}, "ground_state": {"method": "r²SCAN+rVV10", "program": "dft", "energy_above_hull_meV_per_atom": 5, "magnetic_order": "none"}, "notes_on_the_results": {"notes": ["Every transition is moved up by 0.60 eV, which makes the least direct gap 2.36 eV, as in HSE06. The band gap in HSE06 is 2.25 eV, and without phonons nothing is absorbed between the two.", "The transition across r²SCAN+rVV10's least direct gap, at a point near k = (0.73, 0, −0.37), is forbidden or nearly so: its Kane energy 2|p|²/m is under 0.01 eV. The first transition at that point whose mean Kane energy is 1 eV or more lies 1.02 eV higher.", "Direct absorption that is under 1 per μm, but can still matter in a thick piece, begins at the least direct gap of 2.36 eV.", "Some polarisation reaches 1 per μm at 2.54 eV, and at 2.93 eV all of them do, a spread of 0.39 eV. The first polarisation lies along b and the last at 61° from c, 90° apart. In between, the strongest absorption falls back to 1.9 per μm, at 2.82 eV.", "Up to 9 eV, the mean ε₂, smoothed by 0.1 eV, has peaks of 3.9 at 4.5 eV, 7.2 at 6.9 eV and 6.6 at 8.0 eV.", "The mean index rises by 0.1311 from 656 to 486 nm, for an Abbe number of 9.5, which doesn't count, since the crystal absorbs at or near those wavelengths.", "Sunlight (AM1.5G) offers 9.7 mA/cm² above the band gap of 2.25 eV, of which a film 500 nm thick on a mirror, with no reflection at its front, absorbs 4.5 by direct transitions. With only the radiative loss of a perfect absorber with that gap, a film's efficiency would be 7.9%.", "The remaining notes are on the crystal's structure and ground state.", "The crystal lies 5 meV per atom above another structure of this formula, one from the Materials Project in space group P-1."]}, "run_times": {"this_property": ["HSE06 single point with band energies (12 atoms, 30 k-points, bands at 5 k-points): 20 s on 16 vCPUs (AMD EPYC).", "r²SCAN+rVV10 single point with independent-particle optics (12 atoms, 48 k-points, 145 bands, k·p interpolation between the k-points): 91 s on 4 vCPUs (Intel Xeon).", "r²SCAN+rVV10 single point with independent-particle optics (12 atoms, 48 k-points, 1 k-point for the optics, 24 empty bands): 48 s on 4 vCPUs (Intel Xeon).", "Together these used 15 vCPU-minutes."]}}